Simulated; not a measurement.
{"formula": "Ba2SrWO6", "space_group": "R-3", "property": "point defect", "of": {"defect": "W on Sr's site"}, "method": {"name": "HSE06 supercell at one k-point, with the atoms held where r²SCAN left them after a search in PBEsol, and corrected for its size", "program": "VASP 6.6.1, with our DFT code for the band gap and the permittivities, and pydefect 0.10.1 for the correction"}, "notes": ["Charges from +5 to +2 were calculated, in a supercell of 60 atoms whose images lie 10.4 Å apart. There, at one mean-value k-point, away from Γ, VASP relaxed 13 defect structures with PBEsol, and then, with r²SCAN, the best at each charge that the defect held. A relaxation stops, often at its first step in the second functional, once it is predicted to gain under 4 meV more in the first or 8 meV in the second, and that gain is counted. One that runs out of steps may have up to 50 meV left. The size correction (after Kumagai and Oba) uses a static permittivity of 21 to 43 by axis.", "Each charge's spin was chosen at a k-point that splits degenerate levels, and in PBEsol unless another came close there, so a higher one may be the true one. Only the nearest neighbours are listed, so longer bonds may be left out.", "The remaining notes are on the crystal's structure and ground state.", "In a wide-gap oxide of Ti, V, Nb, Ta, Mo or W, the gap in r²SCAN is typically 0 to 15% below the measured edge of absorption, by our tests."], "caution": "Some of these results are doubtful; see the notes after them.", "values": {"host_band_gap_eV": 4.44, "stable_charges": null, "transition_levels": [{"charges": "+5/+4", "above_valence_band_eV": 0.19, "below_conduction_band_eV": 4.25}, {"charges": "+4/+3", "above_valence_band_eV": null, "below_conduction_band_eV": null}, {"charges": "+3/+2", "above_valence_band_eV": null, "below_conduction_band_eV": null}, {"charges": "+2/+1", "above_valence_band_eV": null, "below_conduction_band_eV": null}, {"charges": "+1/0", "above_valence_band_eV": null, "below_conduction_band_eV": null}]}, "structure": {"cell": {"a": 6.125, "c": 14.634}, "sites": [["Ba", "6c", 0, 0, 0.2525], ["Sr", "3a", 0, 0, 0], ["W", "3b", 0, 0, 0.5], ["O", "18f", 0.0444, 0.4612, 0.2426]], "relaxed_in": "r²SCAN", "starting_structure": "a calculated one from the Materials Project"}, "ground_state": {"method": "r²SCAN", "program": "our DFT code", "energy_above_hull_meV_per_atom": 0, "magnetic_order": "none"}, "notes_on_the_results": {"notes": ["VASP then ran HSE06 on four of the defect's structures and on the perfect cell, with the atoms held. Those are the states that were stable in r²SCAN or might become so, with any other spin that lay lowest in PBEsol but that neither of the two could hold, and the hybrid hasn't tested any other charge. The valence-band top is the perfect cell's highest level, moved by r²SCAN's step from its k-point to the true top, and the gap of 4.4 eV is HSE06's by our DFT code. These values leave out spin–orbit coupling, which narrows the ground state's gap by 0.02 eV.", "The study in r²SCAN has these doubts. An electron traps itself beside it by 0.23 eV, and in the perfect crystal by 0.29 eV, so the defect hardly binds it, and the energy and levels at a charge of +3 aren't counted. Whether a charge more negative than +2 is stable isn't known, since that turns on an energy that this method can't give. The hybrid ran only on its structures, so a level beside a charge of +3 isn't settled here either.", "As the Fermi level rises through the gap, the defect's charge seems to go from +5 to +4, then +3, then +2, then +1, then 0. (+5/+4) lies 0.19 eV above the valence-band top and 4.25 eV below the conduction-band bottom. (+4/+3) isn't settled: at a charge of +3, no state was found that holds its electron, but with a calculated band mass of 0.84 free-electron masses that would be bound too tightly for a hydrogen-like model. (+3/+2) isn't settled: at a charge of +3, no state was found that holds its electron, but with a calculated band mass of 0.84 free-electron masses that would be bound too tightly for a hydrogen-like model. (+2/+1) isn't settled: at a charge of +2, a further electron may well be held like the one before it, but this method can't show by how much. (+1/0) isn't settled: at a charge of +1, a further electron may well be held like the one before it, but this method can't show by how much. It isn't known whether the defect can turn negative.", "Counting from the valence-band top, the study from r²SCAN's energies, in the same gap, has (+5/+4) at 0.95 eV; (+4/+3) at 4.21 eV; (+3/+2) not settled; (+2/+1) not settled; (+1/0) not settled. That study's energy at a charge of +3 isn't plain r²SCAN's, whose self-interaction tends to spread a carrier. The trapped electron's energy is taken from its orbital, as calculated in the same structure without that carrier. Not all of that study's levels are settled.", "At a charge of +4, it has 6 O at 1.93 to 1.98 Å, where Sr had 6 O at 2.43 Å. At a charge of +5, with one unpaired electron and 70% of the atoms' spin on six O and one W, it has 6 O at 1.93 to 1.97 Å, where Sr had 6 O at 2.43 Å.", "At a charge of +5, HSE06 leaves a force of 0.9 eV/Å, net of any in the perfect cell, on an atom, so that state might gain up to some tenths of an eV by relaxing.", "Where W has a partly filled d or f shell, its levels are less sure, since its structures and spins come from semilocal functionals, and a hybrid too can misplace such a shell. That near the valence-band top, and at so high a charge, (+5/+4) may not lie in the gap at all, given the error of the correction for the cell's size. At a charge of +5 the correction for the cell's size is −1.5 eV. It takes the charge as a point, and hasn't been tested here at so high a charge, so what rests on that state is less sure than usual.", "These further numbers aren't settled. By HSE06's own states, at +5, +4 and +3, (+4/+3) lies 0.11 eV inside the conduction band.", "In the study in r²SCAN, the last hole at a charge of +5 is bound hardly more deeply, if at all, than one that traps itself in the perfect crystal, which gains 0.90 eV with its self-interaction avoided. So it may belong or pass to the host, and that charge may not be stable. In such a compound of W, HSE06's gap may be too wide as well as too narrow, and the levels' depths err with it.", "Another form of this crystal is 1 meV per atom lower, so this one may be unstable to a distortion that this supercell can't hold."], "on_the_method": {"known_error": "This sort of defect wasn't checked systematically, but donors' levels deeper than 0.1 eV were 0.3 eV from measured ones on average, and anion vacancies' 0.5 eV."}}, "run_times": {"this_property": ["Our DFT code, r²SCAN single point (10 atoms, 4×4×4 k-mesh): 7 s on 4 vCPUs (AMD EPYC).", "Our DFT code, HSE06 single point with band energies (10 atoms, 3×3×3 k-mesh, bands at 2 k-points): 21 s on 16 vCPUs (AMD EPYC).", "Our DFT code, r²SCAN single point with band energies (10 atoms, 5×5×5 k-mesh, bands at 4 k-points): 6 s on 4 vCPUs (AMD EPYC).", "Our DFT code, r²SCAN DFPT Γ-point phonons, permittivity and Born charges with their ground state (10 atoms, 4×4×4 k-mesh, further k-points of its own for the field's response): 17 s on 16 vCPUs (AMD EPYC).", "pydefect, finite-size charge corrections, 30 runs: 2 to 5 s each on 4 vCPUs, summing to 79 s.", "Its runs, timed or not, include those on the perfect crystal, and the semilocal search for the defect's structures."]}}